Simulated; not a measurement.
{"subject": "Diffusion of one Au adatom on Si(111), with one CH₃ on each top Si atom", "series": ["Adatoms on Si(111), with one CH₃ on each top Si atom, in which the adatom changes"], "substrate": "The cell has C₉H₃₆Si₅₄ and one adatom, in 11.53 × 11.53 Å at 120°, and is 26.4 Å high. The slab was cut from the bulk crystal, with 3 bilayers and an H-capped back. The lowest bilayer and its H are held. Its lattice constants are r²SCAN+rVV10's. The clean slab was relaxed in each semilocal method, also from one random shake, which found nothing lower by over 0.02 eV.", "method": {"r²SCAN+rVV10": "Plane-wave PAW in the DFT code, with a cutoff of 510 eV (the middle of a smooth one), 2 × 2 k-points centred on Γ, Gaussian smearing of 0.01 eV extrapolated to zero, and a dipole correction. Spin is collinear, with a free moment. Each site and saddle is converged to 0.03 eV/Å on DFT's own forces, and each saddle's DFT curvature along its path is negative or nearly zero, unless a doubt says otherwise. Forces had an SCF tolerance of 1e-6 eV an atom, which is looser than the default. Each energy had the default, and the program's search for lower electronic states.", "rev-vdW-DF2": "Converged in the same way in the same cell, with a cutoff of 510 eV. Its points began at r²SCAN+rVV10's, and it had no search of its own for other sites or paths.", "PBEsol": "Converged in the same way in the same cell, with a cutoff of 510 eV. Its points began at r²SCAN+rVV10's, and it had no search of its own for other sites or paths.", "HSE06+D3(BJ)": "Single points on r²SCAN+rVV10's structures, at 510 eV, with the search for lower electronic states. D3 has its published weights, under which its coefficients can jump along a path, so the barriers are HSE06's without it. Only each route's highest saddle was repeated.", "search": "The learned potential PET-MAD-S v1.6.0 and then PET-OMat-S v1.0.0, corrected to this case's 349 r²SCAN+rVV10 points, proposed the structures. From 8 unlike places it found 75 sites and traced 72 paths between sites. Exchange with the surface's atoms isn't covered. Those counts may include copies that differ only by a turn of a methyl group. Every energy here is DFT's, but which sites a saddle joins, and the stability of each point in other directions, rest on that corrected potential. Two uncorrected potentials also relaxed starts on and between the surface's caps. DFT tried 4 proposals of theirs, which gave a site under the lowest until then. Routes that stop at a minimum beneath the surface weren't sought.", "left_out": "The energies have no zero-point or thermal part, and no spin–orbit coupling. The cell is neutral, and the surface has no defects but those named."}, "known_errors": ["Against 87 measured barriers on flat faces, mostly of metals, r²SCAN+rVV10's median error is 26% (0.08 eV), more often too high than too low, which misses our mark of 20%. Between cases that share an adatom or a substrate and differ by over 0.1 eV, it has the right order in 169 of 186 pairs, with a mean error of 47% of the mean difference. The measurements have errors too, and those of different laboratories sometimes differ severalfold. Only 9 of them aren't on metals (Ge(001), Si(001), TiO2(110), graphene), and there the median error is 31% (0.09 eV), or 26% in PBEsol.", "Against 26 measured adsorption energies of metal atoms, nearly all on metals, r²SCAN+rVV10's median error is 26% (0.53 eV; always guessing the measured median gives 15%), and it binds too strongly in 21. That misses our mark of 10%.", "A harder search from other starts, begun on another potential, was made for 19 random cases of this sort (4 slower ones, on the less symmetric faces above all, had not ended, and may do worse). It changed 1 of 18 barriers by over 0.03 eV (+0.12 eV), and 3 more had a value in only one of the searches. Rearranged structures are only met by chance, and it met one over 0.1 eV below the usual search's lowest in 4 of those cases. In one its lowest site was 0.1 eV (3%) lower.", "Thicker or wider slabs of this sort weren't tried with an adatom."], "meanings": "An adsorption energy is from the clean slab and the free atom, and is negative where the atom binds. A barrier for hopping is the highest saddle on the lowest route that was found from the adatom's lowest site to a copy of it, less that site's energy. A structure counts as rearranged, and not as a site, if an atom of the slab has left its place, or if the adatom lies over 2 Å below where it would touch the slab from above (by covalent radii). The capping C isn't counted in that height, so a site may lie between the caps or under them. At a site no such C has come off the slab. Hydrogen isn't counted in that height, and at a site the hydrogens may have turned, and one may have left its atom, by up to 4.2 Å.", "doubts": ["Some of these results are doubtful; see the notes after them."], "energies_eV": {"adsorption energy": {"r²SCAN+rVV10": -0.651, "PBEsol": -1.221, "HSE06+D3(BJ)": -0.42}, "adsorption energy in a structure with a surface bond to H opened": {"r²SCAN+rVV10": -0.375, "rev-vdW-DF2": -0.29, "PBEsol": -0.631}, "adsorption energy in the rearranged structure": {"r²SCAN+rVV10": -1.796}}, "not_found": ["r²SCAN+rVV10 has no barrier for hopping in the easiest direction, as its search ended with no route whose site and highest saddle it had both matched to converged ones.", "The adsorption energy isn't given in rev-vdW-DF2, as it only repeated the leading method's site, and has a lower one of its own."], "agreement_between_methods": ["The adsorption energy spans 0.801 eV among these 3 methods, or 105% of their mean size.", "The adsorption energy in a structure with a surface bond to H opened spans 0.341 eV among these 3 methods, or 79% of their mean size.", "They agree on the sign of each energy that more than one of them gives."], "sites_and_saddles_in_r²SCAN+rVV10": {"lowest site": {"nearest_neighbours_A": "3 Si at 2.42, 1 Si at 2.49, 1 Si at 2.50, 1 Si at 2.51", "height_over_the_clean_slab's_outermost_atom_A": -3.18, "most_displaced_atom_of_the_slab_but_any_H_that_keeps_its_bond": "Si, by 0.20 Å", "adatom's_Hirshfeld_moment_muB": 0.04, "cell's_moment_muB": 0.5, "atoms_around_the_adatom_A": "Au 0.00 0.00 0.00; Si -2.08 -1.22 0.10; Si 0.00 2.41 0.11; Si 2.09 -1.21 0.10; Si -2.01 1.17 0.90; Si 2.02 1.16 0.90; Si 0.00 -2.34 0.90; Si 0.00 -0.01 -3.00; Si 0.00 2.26 -2.26; Si -1.96 -1.14 -2.26; Si 1.96 -1.14 -2.26; H -0.92 1.05 3.16; H -0.44 -1.34 3.16; H 1.39 0.26 3.16; C -1.95 1.13 2.81; C 1.96 1.12 2.81; C 0.00 -2.27 2.80; H 1.49 2.02 3.21; H -2.51 0.27 3.20; H 1.01 -2.33 3.20"}, "rearranged structure": {"energy_over_the_lowest_site_eV": -1.145, "nearest_neighbours_A": "1 C at 2.09, 1 Si at 2.34", "height_over_the_clean_slab's_outermost_atom_A": 0.22, "most_displaced_atom_of_the_slab_but_any_H_that_keeps_its_bond": "C, by 2.69 Å, with its neighbours 3 H at 1.09, 1 Au at 2.09 Å", "adatom's_Bader_charge_e": -0.34, "adatom's_Hirshfeld_moment_muB": 0.0, "atoms_around_the_adatom_A": "Au 0.00 0.00 0.00; C -0.02 -0.05 2.09; Si 0.01 0.03 -2.34; H -0.93 -0.52 2.45; H 0.04 0.96 2.50; H 0.83 -0.62 2.47; H 1.45 -2.36 -0.23; H -2.78 -0.02 -0.23; H 1.35 2.46 -0.23; H -2.12 -2.27 -0.23; H 3.07 -0.67 -0.23; H -0.92 3.02 -0.23; H -0.87 -3.50 -0.23; H 3.49 1.03 -0.23; H -2.61 2.55 -0.23; C -1.87 -3.26 -0.60; C 3.80 0.05 -0.60; C 1.92 -3.28 -0.60; C -3.81 0.02 -0.60; C -1.90 3.30 -0.60; C 1.91 3.33 -0.60; Si 0.01 -2.14 -3.30; Si -1.87 1.11 -3.30; Si 1.88 1.11 -3.30"}, "structure with a surface bond to H opened": {"found": "Apart from the search, by a relaxation that began with the atom inside such a bond. Here one C–H bond has gone from 1.09 to 3.72 Å, with that H 1.61 Å from the adatom. Any other method relaxed this structure.", "nearest_neighbours_A": "1 H at 1.61, 1 C at 2.11", "height_over_the_clean_slab's_outermost_atom_A": 1.14, "most_displaced_atom_of_the_slab_but_any_H_that_keeps_its_bond": "H, by 2.66 Å, with its neighbours 1 Au at 1.61 Å", "adatom's_Hirshfeld_moment_muB": 0.0, "atoms_around_the_adatom_A": "Au 0.00 0.00 0.00; H -1.03 0.02 1.24; C 1.50 0.00 -1.49; H 2.09 0.88 -1.24; H -2.24 -0.76 -1.09; H 2.10 -0.89 -1.26; H -0.44 -2.31 -1.13; H -0.23 2.43 -1.11; H -2.52 0.95 -1.12; C -2.87 0.01 -1.55; Si 1.19 0.00 -3.31; C -0.78 -3.29 -1.51; C -0.76 3.32 -1.49; H -1.78 3.26 -1.10; H 2.09 3.16 -1.12; H -1.79 -3.45 -1.12; H -3.90 -0.15 -1.24; H 2.10 -3.37 -1.10; H 4.03 -0.07 -1.13"}}, "clean_surface": {"band_edges_on_a_Γ_centred_3x3_mesh_from_the_vacuum_eV": {"r²SCAN+rVV10": [-3.96, -2.72], "HSE06+D3(BJ)": [-4.23, -2.56]}, "the_same_at_the_k_points_of_the_adatom's_runs,_which_can_miss_the_edges": {"r²SCAN+rVV10": [-3.96, -2.73], "HSE06+D3(BJ)": [-4.23, -2.56]}}, "free_atom": {"moment_muB": {"r²SCAN+rVV10": 1.0, "rev-vdW-DF2": 1.0, "PBEsol": 1.0, "HSE06+D3(BJ)": 1.0}}, "notes_on_the_results": {"doubts": ["The search's lowest site opens no bond of the surface's caps. A separate start, with the atom inside one of the surface's bonds to H, ended with one C–H bond open, 0.28 eV higher in r²SCAN+rVV10. That is only a local minimum, and other such structures, which can be far lower, weren't sought.", "The search in r²SCAN+rVV10 stopped at its limit of paths or time, with rival routes untraced, so a barrier may be too high.", "The search met a structure in which the atom has gone beneath the surface, or displaced or reacted with its atoms, and which is 1.15 eV lower in r²SCAN+rVV10. So any barriers are those of a metastable adatom, and the barrier to that structure, which wasn't calculated, may be lower.", "At the lowest site the atom lies within the top layers, with six or more of their atoms around it, so it is no ordinary adatom.", "In r²SCAN+rVV10 the lowest site and rearranged structure have partly filled or nearly touching levels, so the energy and moment there may depend on the cell and the k-mesh, and no polaron was sought.", "For the lowest site, the program warned in HSE06+D3(BJ) that the state's uneven filling of the k-points may be an artefact of exact exchange.", "In HSE06+D3(BJ) the lowest site has partly filled or nearly touching levels, so the energy and moment there may depend on the cell and the k-mesh, and no polaron was sought."]}, "run_times": ["r²SCAN+rVV10 relaxation of a clean slab (99 atoms): 86 s on 16 vCPUs (AMD EPYC).", "search for sites and paths on the learned potential PET-MAD-S v1.6.0 (100 atoms): 197 s on 8 vCPUs (AMD EPYC).", "r²SCAN+rVV10 single points that steer the search in the DFT code, 30 runs (100 atoms): 59 to 584 s each on 16 vCPUs (AMD EPYC, AMD EPYC 9755, Intel Xeon, Intel Xeon 6975P-C).", "search for sites and paths on the learned potential PET-OMat-S v1.0.0, corrected to the DFT points so far (100 atoms): 9,003 s on 8 vCPUs (AMD EPYC).", "search for sites and paths on the learned potential PET-OMat-S v1.0.0, corrected to the DFT points so far, 11 runs (100 atoms): 6,726 to 15,265 s each on 16 vCPUs (AMD EPYC, Intel Xeon).", "r²SCAN+rVV10 points that settle a minimum, and its search for lower states, in the DFT code, 8 runs (100 atoms): 346 to 1,557 s each on 16 vCPUs (AMD EPYC, Intel Xeon).", "r²SCAN+rVV10 points that settle a saddle, and its search for lower states, in the DFT code, 3 runs (100 atoms): 292 to 1,136 s each on 16 vCPUs (AMD EPYC, Intel Xeon).", "search for sites between the caps, on the learned potential PET-MAD-S v1.6.0 (100 atoms): 114 s on 16 vCPUs (AMD EPYC).", "search for sites between the caps, on the learned potential PET-OMat-S v1.0.0 (100 atoms): 78 s on 16 vCPUs (AMD EPYC).", "r²SCAN+rVV10 single points that steer the search in the DFT code, 62 runs (100 atoms): 9 to 28 s each on one H100.", "r²SCAN+rVV10 points that settle a minimum, and its search for lower states, in the DFT code, 10 runs (100 atoms): 30 to 83 s each on one H100.", "r²SCAN+rVV10 points that settle a saddle, and its search for lower states, in the DFT code, 15 runs (100 atoms): 26 to 77 s each on one H100.", "r²SCAN+rVV10 single point of a clean slab, with the search for lower states, in the DFT code (99 atoms): 66 s on 16 vCPUs (AMD EPYC).", "r²SCAN+rVV10 states of a free atom in the DFT code (1 atoms): 33 s on 8 vCPUs (AMD EPYC).", "r²SCAN+rVV10 single point of a clean slab, for its band edges, in the DFT code (99 atoms): 8 s on one H200.", "rev-vdW-DF2 relaxation of a clean slab, 2 runs (99 atoms): 27 to 141 s each on 16 vCPUs (AMD EPYC).", "rev-vdW-DF2 points that settle a minimum, and its search for lower states, in the DFT code, 2 runs (100 atoms): 25 to 66 s each on one H100.", "PBEsol relaxation of a clean slab, 2 runs (99 atoms): 20 to 105 s each on 16 vCPUs (AMD EPYC, Intel Xeon).", "PBEsol points that settle a minimum, and its search for lower states, in the DFT code, 2 runs (100 atoms): 27 to 33 s each on one H100.", "rev-vdW-DF2 single point of a clean slab, with the search for lower states, in the DFT code (99 atoms): 82 s on 16 vCPUs (AMD EPYC).", "rev-vdW-DF2 states of a free atom in the DFT code (1 atoms): 26 s on 8 vCPUs (AMD EPYC).", "PBEsol single point of a clean slab, with the search for lower states, in the DFT code (99 atoms): 137 s on 16 vCPUs (Intel Xeon).", "PBEsol states of a free atom in the DFT code (1 atoms): 11 s on 8 vCPUs (AMD EPYC).", "HSE06+D3(BJ) single point of a clean slab, with the search for lower states, in the DFT code (99 atoms): 576 s on 32 vCPUs (AMD EPYC 9755).", "HSE06+D3(BJ) states of a free atom in the DFT code (1 atoms): 36 s on 8 vCPUs (AMD EPYC).", "HSE06+D3(BJ) single point of a clean slab, for its band edges, in the DFT code (99 atoms): 78 s on 32 vCPUs (AMD EPYC 9755).", "HSE06+D3(BJ) single points, with the search for lower states, in the DFT code (100 atoms): 38 s on one H100."]}